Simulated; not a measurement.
{"formula": "SiC", "space_group": "P6_3mc", "property": "point defect", "of": {"defect": "B on C's site", "site": ["C", "2a", 0, 0, 0.1874]}, "method": {"name": "r²SCAN supercell at one k-point, searched from several starting structures in PBEsol, corrected for its size, and set against HSE06's band edges, with the energies of the states that are stable or nearly so from a larger supercell of 184 atoms", "program": "VASP 6.6.1, with our DFT code for the band edges and the permittivity, and pydefect 0.10.1 for the correction", "known_error": "Twenty-four acceptors' levels were 0.26 eV from measured ones on average, and mostly too deep; formation energies were 0.5 eV off for Schottky and Frenkel pairs, nearly all in halides, and a like calculation of neutral oxygen vacancies was 0.8 eV off; those tests had no larger supercell, with which 21 acceptors' error fell from 0.22 to 0.16 eV."}, "notes": ["The remaining notes are on the crystal's structure and ground state.", "A crystal with this formula and space group has been made, but this one began from another, predicted structure, and needn't have the same arrangement of atoms.", "The gap in r²SCAN is typically 20 to 30% too narrow, by our tests."], "caution": "The crystal's structure or ground state is in some doubt; see the notes after the results.", "structure": {"cell": {"a": 3.078, "c": 10.076}, "sites": [["Si", "2a", 0, 0, 0], ["Si", "2b", "1/3", "2/3", 0.2501], ["C", "2a", 0, 0, 0.1874], ["C", "2b", "1/3", "2/3", 0.4381]], "relaxed_in": "r²SCAN", "starting_structure": "a calculated one from the Alexandria database"}, "values": {"host_band_gap_eV": 3.14, "stable_charges": [0, -1], "transition_levels": [{"charges": "0/-1", "above_valence_band_eV": 0.86, "below_conduction_band_eV": 2.28}], "formation_energy_with_fermi_level_at_valence_band_top_eV": {"+1": 2.53, "0": 2.03, "-1": 2.89}, "formation_energy_with_fermi_level_in_mid_gap_eV": 1.32, "growth_for_these_energies": {"favours_the_defect": "most", "chemical_potentials_from_elements_at_0_K_eV": {"B": -0.06, "C": -0.6}, "in_equilibrium_with": ["elemental Si", "solid SiB₃ from the Materials Project"]}, "unpaired_electrons": {"0": 1, "-1": 0}, "capture_of_a_carrier": {"charge_before": 0, "captures": "electron", "zero_phonon_line_eV": 2.28, "relaxation_energy_eV": 0.22, "mean_phonon_energy_meV": 89, "huang_rhys_factor": 2.5, "classical_barrier_to_nonradiative_capture_eV": 4.83, "emission_peak_if_radiative_eV": 2.06, "emission_width_at_300_K_eV": 0.34}}, "measured": ["Measured on SiC (4H, P63mc): defect level above the valence band 0.35 eV (for B, acceptor, shallow level).", "Measured on SiC (4H, P63mc): defect level above the valence band 300 meV (for B, acceptor, shallowest site).", "Measured on SiC (4H, P63mc): defect level above the valence band 0.29 eV (for B, acceptor).", "Measured on SiC (4H, P63mc): defect level above the valence band 280 meV, or 0.28 eV (for B, acceptor, hexagonal site).", "Measured on SiC (4H, P63mc): defect level above the valence band 280 meV (for B, shallow acceptor)."], "ground_state": {"method": "r²SCAN", "program": "our DFT code", "energy_above_hull_meV_per_atom": 0, "magnetic_order": "none"}, "notes_on_the_results": {"notes": ["Charges from +1 to −1 were calculated, in a supercell of 96 atoms whose images lie 10.1 Å apart. There, at one mean-value k-point, away from Γ, VASP relaxed 20 defect structures with PBEsol, and then, with r²SCAN, the best at each charge that the defect held. A relaxation stops, often at its first step in the second functional, once it is predicted to gain under 4 meV more in the first or 8 meV in the second, and that gain is counted. One that runs out of steps may have up to 50 meV left. The size correction (after Kumagai and Oba) uses a static permittivity of 9.8 to 10.4 by axis. Each of two sites of C had its own search through the charges. The numbers here are for the site C1, on which the defect costs least in r²SCAN, to within 0.05 eV, at a charge of 0.", "Aligned by the mean electrostatic potential, HSE06's valence-band top lies 0.49 eV below r²SCAN's, and its conduction-band bottom 0.04 eV above r²SCAN's, whose gap is 2.61 eV with the supercell's settings. Unless it is said below, a deep level stays put while those edges move, so its depth changes by that edge's shift.", "With r²SCAN, VASP also relaxed the states that are stable or nearly so in a larger supercell, of 184 atoms whose images lie 13.0 Å apart, and corrected them likewise. That changed their energies by +0.07 eV at 0, +0.05 eV at 0 with the hole trapped and −0.01 eV at −1. The results include those changes, while the structures, the relaxation that follows a capture and any other state's energy are the first cell's. Counting from the valence-band top, the first cell alone gave (0/−1) at 0.93 eV.", "No positive state was found to be stable in the gap (though the crossing (+1/0) lies only 0.50 eV inside the valence band).", "At a charge of −1, it has 4 Si at 1.91 Å, where C had 4 Si at 1.89 Å. At a charge of 0, with one unpaired electron, it has 4 Si at 1.92 to 1.95 Å, where C had 4 Si at 1.89 Å.", "At a charge of 0 the defect can capture an electron from the conduction-band bottom, which frees 2.28 eV. The atoms then move, by 0.5 amu^½ Å in mass-weighted distance, and give 0.22 eV to phonons, so the emission peaks at 2.06 eV. Of that relaxation, 0.09 eV is the correction for the cell's size, mostly for the ions' polarisation beyond it. The motion and its forces are only those within the cell. By the forces that set off that motion, the phonons' mean energy is 89 meV, and so the Huang–Rhys factor is 2.5. That makes the band 0.33 eV wide at half its height in the cold, and 0.34 eV at 300 K. The two states' parabolas cross 4.8 eV up, which is the classical barrier to capture without light. Any error in HSE06's gap passes into these energies. Stiff modes rule the phonons' mean energy, so the Huang–Rhys factor is a lower bound. In our tests in GaN, this method's emission peaks were 0.15 to 0.9 eV too low.", "The levels on the other site are only for information, and are from r²SCAN's energies in the first supercell, counted from HSE06's valence-band top. On C2 it costs 0.07 eV more in mid-gap, and has (0/−1) at 0.96 eV.", "With the Fermi level less than 0.25 eV below the conduction-band bottom its energy is below zero, so it would form until it had pushed the Fermi level back.", "At a charge of +1, where it isn't stable, the last carriers may be the band's own, which only so small a cell holds near the defect. Only the nearest neighbours are listed, so longer bonds may be left out. An element's sites are numbered in the order in which the structure lists them. HSE06 often makes so wide a gap too narrow, by a few tenths of an eV or, in the widest, by over 2 eV, so levels may lie further from one edge or both than is given, and one just inside the true gap may be missed. The edges' error also passes into the formation energies of charged states, and of those with a shallow or localised carrier.", "The remaining notes are on the crystal's structure and ground state.", "Another structure of this formula is level with the crystal within the error of its estimate. The estimate rests on a stored DFT result in VASP's r²SCAN, shifted by a fit to the scale of our DFT code's r²SCAN. Only the shift depends on a structure that a learned potential relaxed."]}, "run_times": {"this_property": ["Our DFT code, r²SCAN single point (8 atoms, 192 k-points): 10 s on 4 vCPUs (Intel Xeon).", "Our DFT code, HSE06 single point with band energies (8 atoms, 192 k-points, bands at 2 k-points): 10 s on 16 vCPUs (Intel Xeon).", "Our DFT code, r²SCAN single point with band energies (8 atoms, 300 k-points, bands at 4 k-points): 7 s on 4 vCPUs (Intel Xeon).", "Our DFT code, r²SCAN DFPT Γ-point phonons, permittivity and Born charges with their ground state (8 atoms, 192 k-points, 192-point k-mesh for the density and further k-points of its own for the field's response): 13 s on 16 vCPUs (Intel Xeon).", "pydefect, finite-size charge corrections, 32 runs: 2 to 7 s each on 4 vCPUs (AMD EPYC), summing to 1.9 min.", "Its runs, timed or not, include those on the perfect crystal, and any on an element, but not those behind its hull of competing phases."]}}